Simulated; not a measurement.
{"material": "amorphous BTbO₃ on GaAs", "family": "amorphous insulators on silicon, germanium and other cubic channels", "design": {"channel": "GaAs", "host": "B", "guest": "Tb", "share": 0.5, "nitrogen": 0}, "what": "one periodic stack of amorphous BTbO₃ and GaAs(001), with two interfaces", "formula": "Ga48Tb28As40B28O96", "method": "A stack is periodic, with two abrupt interfaces on GaAs(001), and has no native oxide, interlayer, hydrogen or fixed charge. Both of the channel's faces end in Ga. The insulator has just enough extra anions to take the electrons of the faces' cut bonds. The insulator was melted and quenched between the faces by the learned potential PET-MAD, with every mass set to 25 u, under restraints that keep the channel whole, its back bonds free of anions, the anions apart and the film unpolarised. Then r²SCAN relaxed it for up to about eight steps at one k-point, with the channel's inner planes held, and lined up the two sides by the potentials at their atoms. The insulator's edges are medians over 6 cells of the glass alone, which PET-MAD quenched and r²SCAN relaxed. They are from PBE0 with 1/ε∞ of exact exchange, in one snapshot of PET-MAD's zero-point and 300 K vibrations. The channel's edges are HSE06's at r²SCAN's lattice, with the valence edge raised as spin–orbit coupling raises r²SCAN's. The code is our DFT code, but for the channel's lattice and spin–orbit shift and the glass's ε∞, which are VASP's.", "check_against_measurements": {"summary": "This method failed its check, against internal photoemission from one group on 12 channels and photoemission from seven groups on silicon. Between channels, a change in the insulator's conduction edge over the channel's valence edge was 0.68 eV off (root mean square), where 0.5 was allowed and predicting no change gives 0.70. A change of insulator was 0.69 eV off for electrons, against 0.64, and 0.87 for holes, against 0.92. Without silica, both were about twice as far off as predicting no change. Against internal photoemission, the conduction edges of insulators other than silica lay 0.5 eV too low on silicon, on average, and 0.5 eV too high on germanium. Barriers for holes were 0.7 eV too high on average, and Al₂O₃'s and HfO₂'s on silicon 0.9 to 2.3 eV too high. Nine of the alloy channels weren't compared, SiGe among them. The channel's gap, which the barrier for electrons subtracts, is unchecked, as are the density, the permittivity and the bonds.", "properties": {}}, "known_limit": "Where our DFT code holds a lanthanide's 4f shell in the core, it uses pslibrary's PAW files with an added f projector. That projector was set by agreement with VASP, so a repeat in VASP isn't wholly independent.", "caveats": ["The potential feels no long-range field, and it sets where the ions near the interface end up, and so the interface's dipole. Melting eight pairs again in r²SCAN moved their mean barriers by up to 0.7 eV, and the standard errors leave that out.", "A stack has a gap if r²SCAN gives it over 0.3 eV at its one k-point. The others are averaged in, and the mean is unsound if they are the majority.", "The learned potential treated Tb as Y. DFT has Tb with its 4f shell in the core, so the edges leave out any 4f levels.", "By our own rule, a cell is partly crystallised if its cations' strongest Bragg peak is over half a perfect crystal's. Glassy ones have 0.15 to 0.4 of it, and some lie between.", "The hybrid's gaps of these glasses can miss those of real films by about 2 eV either way. Silica's is 9.9 eV against a measured 8.9 (Afanas'ev and Stesmans, 2000)."], "this_stack": {"electron_barrier_ev": 2.913, "hole_barrier_ev": 3.013, "r2scan_gap_at_one_k_point_ev": 1.719}, "mean_of_all_stacks": {"electron_barrier_ev": 2.703, "hole_barrier_ev": 3.222, "percent_with_a_gap": 100.0}, "partly_crystallised": false, "strongest_bragg_peak_of_the_cations": 0.165, "mean_atom_of_the_channel_faces": {"bonds_to_insulator_anions": 2.125, "bonds_to_insulator_cations": 0.0, "bonds_along_the_face": 0.0, "share_with_under_four_bonds": 0.0}, "largest_force_left_ev_angstrom": 0.13, "quench_ps": 13.8, "structure_from_learned_potential": {"lattice_angstrom": [[11.336, 0.0, 0.0], [0.0, 11.336, 0.0], [0.0, 0.0, 32.494]], "sites_fractional": [["Ga", 0.0051, 0.9765, 0.4408], ["Ga", 0.2664, 0.2786, 0.4296], ["Ga", 0.0348, 0.5201, 0.4327], ["Ga", 0.2354, 0.7308, 0.4301], ["Ga", 0.4982, 0.0305, 0.4319], ["Ga", 0.7152, 0.2323, 0.4434], ["Ga", 0.5536, 0.5433, 0.4444], ["Ga", 0.7675, 0.7827, 0.4505], ["As", 0.1407, 0.3934, 0.3863], ["As", 0.3715, 0.1362, 0.3864], ["As", 0.1281, 0.8759, 0.3897], ["As", 0.3951, 0.629, 0.3951], ["As", 0.6272, 0.3809, 0.3964], ["As", 0.879, 0.1268, 0.4026], ["As", 0.6322, 0.8845, 0.3983], ["As", 0.8747, 0.6318, 0.3982], ["Ga", 0.0022, 0.2523, 0.3514], ["Ga", 0.2519, 0.0004, 0.3468], ["Ga", 0.9963, 0.7465, 0.3499], ["Ga", 0.2674, 0.5148, 0.3463], ["Ga", 0.5051, 0.2602, 0.348], ["Ga", 0.7553, 0.0052, 0.3522], ["Ga", 0.5097, 0.7598, 0.3506], ["Ga", 0.7584, 0.5036, 0.3517], ["As", 0.125, 0.125, 0.3053], ["As", 0.375, 0.375, 0.3053], ["As", 0.125, 0.625, 0.3053], ["As", 0.375, 0.875, 0.3053], ["As", 0.625, 0.125, 0.3053], ["As", 0.875, 0.375, 0.3053], ["As", 0.625, 0.625, 0.3053], ["As", 0.875, 0.875, 0.3053], ["Ga", 0.0, 0.0, 0.2617], ["Ga", 0.25, 0.25, 0.2617], ["Ga", 0.0, 0.5, 0.2617], ["Ga", 0.25, 0.75, 0.2617], ["Ga", 0.5, 0.0, 0.2617], ["Ga", 0.75, 0.25, 0.2617], ["Ga", 0.5, 0.5, 0.2617], ["Ga", 0.75, 0.75, 0.2617], ["As", 0.125, 0.375, 0.218], ["As", 0.375, 0.125, 0.218], ["As", 0.125, 0.875, 0.218], ["As", 0.375, 0.625, 0.218], ["As", 0.625, 0.375, 0.218], ["As", 0.875, 0.125, 0.218], ["As", 0.625, 0.875, 0.218], ["As", 0.875, 0.625, 0.218], ["Ga", 0.0, 0.25, 0.1744], ["Ga", 0.25, 0.0, 0.1744], ["Ga", 0.0, 0.75, 0.1744], ["Ga", 0.25, 0.5, 0.1744], ["Ga", 0.5, 0.25, 0.1744], ["Ga", 0.75, 0.0, 0.1744], ["Ga", 0.5, 0.75, 0.1744], ["Ga", 0.75, 0.5, 0.1744], ["As", 0.125, 0.125, 0.1308], ["As", 0.375, 0.375, 0.1308], ["As", 0.125, 0.625, 0.1308], ["As", 0.375, 0.875, 0.1308], ["As", 0.625, 0.125, 0.1308], ["As", 0.875, 0.375, 0.1308], ["As", 0.625, 0.625, 0.1308], ["As", 0.875, 0.875, 0.1308], ["Ga", 0.0024, 0.9993, 0.0857], ["Ga", 0.2491, 0.2537, 0.0873], ["Ga", 0.999, 0.5027, 0.0854], ["Ga", 0.2508, 0.7493, 0.0882], ["Ga", 0.5057, 0.996, 0.0866], ["Ga", 0.7522, 0.2471, 0.0872], ["Ga", 0.4999, 0.4958, 0.0856], ["Ga", 0.7549, 0.7487, 0.0861], ["As", 0.1278, 0.3783, 0.0409], ["As", 0.3817, 0.1339, 0.0432], ["As", 0.136, 0.8754, 0.0422], ["As", 0.3738, 0.627, 0.0448], ["As", 0.633, 0.3716, 0.0412], ["As", 0.8737, 0.123, 0.0423], ["As", 0.6296, 0.869, 0.0437], ["As", 0.885, 0.6338, 0.0389], ["Ga", 0.9809, 0.2656, 0.001], ["Ga", 0.294, 0.9726, 0.0029], ["Ga", 0.0369, 0.7372, 0.9948], ["Ga", 0.2342, 0.5331, 0.9985], ["Ga", 0.5438, 0.215, 0.9984], ["Ga", 0.7397, 0.0021, 0.9991], ["Ga", 0.4994, 0.7468, 0.9997], ["Ga", 0.7411, 0.522, 0.9995], ["O", 0.3457, 0.996, 0.8672], ["O", 0.3649, 0.9747, 0.4651], ["O", 0.0176, 0.8362, 0.9492], ["O", 0.3958, 0.6577, 0.5623], ["O", 0.6385, 0.5738, 0.5813], ["O", 0.0115, 0.2885, 0.8424], ["O", 0.1477, 0.8024, 0.6678], ["O", 0.6078, 0.6137, 0.9908], ["O", 0.8474, 0.3279, 0.9035], ["O", 0.4253, 0.1046, 0.5409], ["Tb", 0.5969, 0.8538, 0.7545], ["B", 0.1912, 0.7195, 0.8487], ["O", 0.1574, 0.1307, 0.7622], ["Tb", 0.2537, 0.2393, 0.9583], ["Tb", 0.5237, 0.5111, 0.9394], ["Tb", 0.5159, 0.5037, 0.8362], ["O", 0.736, 0.8822, 0.5002], ["O", 0.4463, 0.6957, 0.9464], ["B", 0.8557, 0.867, 0.6985], ["B", 0.3049, 0.3604, 0.5679], ["B", 0.5302, 0.3078, 0.6522], ["O", 0.1884, 0.6192, 0.8261], ["O", 0.8085, 0.7108, 0.7981], ["O", 0.0841, 0.739, 0.7388], ["O", 0.8993, 0.8538, 0.5485], ["O", 0.5256, 0.1606, 0.8831], ["O", 0.2867, 0.783, 0.4845], ["O", 0.5481, 0.6411, 0.8875], ["B", 0.9256, 0.151, 0.6494], ["O", 0.684, 0.2571, 0.8034], ["O", 0.9434, 0.94, 0.688], ["B", 0.1129, 0.7723, 0.7035], ["Tb", 0.0693, 0.214, 0.5885], ["O", 0.2278, 0.2868, 0.5493], ["Tb", 0.0592, 0.8136, 0.5119], ["B", 0.2655, 0.0775, 0.8526], ["O", 0.5232, 0.8459, 0.9006], ["O", 0.4572, 0.3484, 0.807], ["O", 0.7502, 0.9027, 0.6273], ["Tb", 0.2363, 0.7206, 0.6097], ["O", 0.5989, 0.7027, 0.8059], ["O", 0.984, 0.5071, 0.8143], ["O", 0.1352, 0.2346, 0.4636], ["O", 0.2267, 0.3195, 0.7847], ["O", 0.0121, 0.2548, 0.5214], ["O", 0.5259, 0.0001, 0.7117], ["B", 0.3024, 0.3045, 0.6623], ["Tb", 0.1493, 0.4232, 0.8346], ["O", 0.9607, 0.0668, 0.6205], ["O", 0.2846, 0.7667, 0.8696], ["B", 0.0382, 0.604, 0.5748], ["O", 0.5823, 0.6505, 0.6462], ["O", 0.8148, 0.3464, 0.7572], ["Tb", 0.2539, 0.1202, 0.5073], ["O", 0.2115, 0.3507, 0.9024], ["Tb", 0.5121, 0.1603, 0.8122], ["O", 0.9667, 0.9948, 0.9088], ["O", 0.8218, 0.5458, 0.6893], ["O", 0.8748, 0.7506, 0.6825], ["O", 0.874, 0.3648, 0.9768], ["Tb", 0.9483, 0.8602, 0.6223], ["B", 0.5225, 0.2629, 0.9047], ["O", 0.4125, 0.5582, 0.7566], ["O", 0.7168, 0.3293, 0.4894], ["O", 0.8478, 0.2323, 0.5718], ["Tb", 0.5714, 0.6873, 0.5293], ["O", 0.1024, 0.9882, 0.4872], ["O", 0.4768, 0.5174, 0.4946], ["O", 0.2757, 0.0441, 0.9499], ["O", 0.4824, 0.8436, 0.5023], ["O", 0.4976, 0.7038, 0.7106], ["O", 0.2588, 0.2363, 0.6314], ["O", 0.8148, 0.1742, 0.6654], ["O", 0.015, 0.2318, 0.658], ["Tb", 0.6725, 0.0414, 0.6692], ["O", 0.5688, 0.9879, 0.6099], ["Tb", 0.8662, 0.3851, 0.5293], ["B", 0.6723, 0.6261, 0.6174], ["B", 0.2064, 0.9515, 0.5855], ["O", 0.9989, 0.4041, 0.4734], ["O", 0.0394, 0.6645, 0.6111], ["B", 0.3781, 0.8667, 0.4844], ["O", 0.7295, 0.4676, 0.944], ["O", 0.5577, 0.3697, 0.8916], ["O", 0.1592, 0.0866, 0.8718], ["B", 0.7008, 0.3086, 0.7659], ["Tb", 0.7692, 0.3659, 0.6912], ["O", 0.6493, 0.1812, 0.5541], ["O", 0.4664, 0.2515, 0.9455], ["Tb", 0.4701, 0.0125, 0.9284], ["O", 0.6624, 0.6552, 0.4674], ["Tb", 0.523, 0.2821, 0.513], ["O", 0.6184, 0.3286, 0.7349], ["O", 0.9672, 0.5152, 0.5624], ["O", 0.6196, 0.0893, 0.9733], ["O", 0.1343, 0.6288, 0.9722], ["Tb", 0.3964, 0.0926, 0.6117], ["O", 0.3077, 0.9124, 0.6035], ["O", 0.3769, 0.6411, 0.6528], ["O", 0.6134, 0.3902, 0.646], ["O", 0.2947, 0.1449, 0.8187], ["O", 0.1958, 0.0676, 0.574], ["Tb", 0.1606, 0.1426, 0.6982], ["B", 0.825, 0.6457, 0.6688], ["B", 0.7654, 0.1543, 0.5589], ["O", 0.8281, 0.9269, 0.9606], ["O", 0.2715, 0.4719, 0.5808], ["Tb", 0.1567, 0.9079, 0.9003], ["B", 0.0534, 0.2978, 0.4851], ["B", 0.818, 0.3828, 0.9392], ["O", 0.1192, 0.8711, 0.5784], ["O", 0.4278, 0.1617, 0.7448], ["B", 0.482, 0.6683, 0.6708], ["O", 0.7108, 0.5331, 0.8236], ["O", 0.7885, 0.0339, 0.5461], ["B", 0.6516, 0.8984, 0.6037], ["B", 0.2197, 0.1992, 0.7878], ["O", 0.4277, 0.3425, 0.5693], ["O", 0.5946, 0.1249, 0.4664], ["O", 0.6332, 0.8278, 0.5709], ["O", 0.4253, 0.8958, 0.9841], ["O", 0.7502, 0.8998, 0.7152], ["Tb", 0.4609, 0.5087, 0.6078], ["Tb", 0.847, 0.3824, 0.8273], ["O", 0.9284, 0.8347, 0.459], ["Tb", 0.9951, 0.1866, 0.8959], ["O", 0.0878, 0.7897, 0.8498], ["O", 0.7851, 0.6515, 0.6274], ["O", 0.1282, 0.6488, 0.5469], ["B", 0.4281, 0.6725, 0.748], ["O", 0.4071, 0.7706, 0.7705], ["O", 0.0693, 0.2075, 0.958], ["O", 0.3561, 0.4967, 0.8852], ["B", 0.711, 0.6504, 0.8101], ["O", 0.1439, 0.6197, 0.4595], ["B", 0.4295, 0.077, 0.7146], ["B", 0.5066, 0.7302, 0.912], ["B", 0.8132, 0.9187, 0.5309], ["Tb", 0.4011, 0.3647, 0.7456], ["Tb", 0.999, 0.6851, 0.7991], ["Tb", 0.2867, 0.5719, 0.5172], ["Tb", 0.5842, 0.999, 0.5316], ["B", 0.9315, 0.9223, 0.9402], ["O", 0.5452, 0.9669, 0.8039], ["O", 0.3396, 0.0687, 0.6853], ["O", 0.5386, 0.1901, 0.6507], ["O", 0.3186, 0.4453, 0.9562], ["O", 0.4149, 0.3616, 0.6593], ["O", 0.2483, 0.317, 0.6987], ["B", 0.2928, 0.4374, 0.9124], ["O", 0.3647, 0.2695, 0.4738], ["Tb", 0.4475, 0.83, 0.836]]}, "structure_after_r2scan": {"lattice_angstrom": [[11.336, 0.0, 0.0], [0.0, 11.336, 0.0], [0.0, 0.0, 32.494]], "sites_fractional": [["Ga", 0.9953, 0.9676, 0.4407], ["Ga", 0.2593, 0.2707, 0.4289], ["Ga", 0.0258, 0.512, 0.4326], ["Ga", 0.2255, 0.7242, 0.4304], ["Ga", 0.49, 0.0225, 0.4317], ["Ga", 0.7047, 0.2239, 0.443], ["Ga", 0.5439, 0.5345, 0.4441], ["Ga", 0.7558, 0.7739, 0.4497], ["As", 0.1365, 0.3901, 0.3862], ["As", 0.3669, 0.1315, 0.386], ["As", 0.1224, 0.8712, 0.3898], ["As", 0.3887, 0.626, 0.3957], ["As", 0.6216, 0.3757, 0.396], ["As", 0.8724, 0.1218, 0.4032], ["As", 0.6258, 0.8804, 0.398], ["As", 0.8689, 0.6258, 0.3979], ["Ga", 0.9982, 0.2485, 0.3518], ["Ga", 0.2475, 0.9958, 0.3468], ["Ga", 0.9925, 0.7424, 0.3497], ["Ga", 0.2646, 0.5122, 0.3465], ["Ga", 0.5016, 0.2566, 0.348], ["Ga", 0.7517, 0.002, 0.3523], ["Ga", 0.5055, 0.7564, 0.3506], ["Ga", 0.7536, 0.4993, 0.3513], ["As", 0.125, 0.125, 0.3053], ["As", 0.375, 0.375, 0.3053], ["As", 0.125, 0.625, 0.3053], ["As", 0.375, 0.875, 0.3053], ["As", 0.625, 0.125, 0.3053], ["As", 0.875, 0.375, 0.3053], ["As", 0.625, 0.625, 0.3053], ["As", 0.875, 0.875, 0.3053], ["Ga", 0.0, 0.0, 0.2617], ["Ga", 0.25, 0.25, 0.2617], ["Ga", 0.0, 0.5, 0.2617], ["Ga", 0.25, 0.75, 0.2617], ["Ga", 0.5, 0.0, 0.2617], ["Ga", 0.75, 0.25, 0.2617], ["Ga", 0.5, 0.5, 0.2617], ["Ga", 0.75, 0.75, 0.2617], ["As", 0.125, 0.375, 0.218], ["As", 0.375, 0.125, 0.218], ["As", 0.125, 0.875, 0.218], ["As", 0.375, 0.625, 0.218], ["As", 0.625, 0.375, 0.218], ["As", 0.875, 0.125, 0.218], ["As", 0.625, 0.875, 0.218], ["As", 0.875, 0.625, 0.218], ["Ga", 0.0, 0.25, 0.1744], ["Ga", 0.25, 0.0, 0.1744], ["Ga", 0.0, 0.75, 0.1744], ["Ga", 0.25, 0.5, 0.1744], ["Ga", 0.5, 0.25, 0.1744], ["Ga", 0.75, 0.0, 0.1744], ["Ga", 0.5, 0.75, 0.1744], ["Ga", 0.75, 0.5, 0.1744], ["As", 0.125, 0.125, 0.1308], ["As", 0.375, 0.375, 0.1308], ["As", 0.125, 0.625, 0.1308], ["As", 0.375, 0.875, 0.1308], ["As", 0.625, 0.125, 0.1308], ["As", 0.875, 0.375, 0.1308], ["As", 0.625, 0.625, 0.1308], ["As", 0.875, 0.875, 0.1308], ["Ga", 0.9998, 0.0008, 0.0858], ["Ga", 0.2462, 0.2563, 0.0869], ["Ga", 0.9977, 0.5036, 0.0851], ["Ga", 0.2481, 0.75, 0.0874], ["Ga", 0.504, 0.9965, 0.0874], ["Ga", 0.75, 0.2487, 0.0876], ["Ga", 0.4978, 0.4959, 0.0858], ["Ga", 0.7532, 0.7496, 0.0861], ["As", 0.1243, 0.3795, 0.0392], ["As", 0.3794, 0.1332, 0.0449], ["As", 0.1307, 0.877, 0.0418], ["As", 0.3658, 0.6195, 0.0441], ["As", 0.6279, 0.3708, 0.0419], ["As", 0.8651, 0.1207, 0.043], ["As", 0.6214, 0.8657, 0.0445], ["As", 0.8784, 0.631, 0.0386], ["Ga", 0.9716, 0.2633, 0.0023], ["Ga", 0.291, 0.975, 0.004], ["Ga", 0.0253, 0.7396, 0.9958], ["Ga", 0.2256, 0.5361, 0.9936], ["Ga", 0.5346, 0.2165, 0.9988], ["Ga", 0.7246, 0.0032, 0.0005], ["Ga", 0.4902, 0.7406, 0.0002], ["Ga", 0.7321, 0.5188, 0.9991], ["O", 0.3359, 0.9879, 0.866], ["O", 0.3575, 0.9629, 0.4642], ["O", 0.9948, 0.8367, 0.9502], ["O", 0.3821, 0.6436, 0.5625], ["O", 0.6204, 0.56, 0.583], ["O", 0.9911, 0.2796, 0.8397], ["O", 0.1242, 0.7896, 0.6664], ["O", 0.6036, 0.615, 0.9878], ["O", 0.8328, 0.3175, 0.9036], ["O", 0.4145, 0.0925, 0.5404], ["Tb", 0.5845, 0.8259, 0.7556], ["B", 0.1467, 0.7132, 0.8428], ["O", 0.1357, 0.1172, 0.7625], ["Tb", 0.2394, 0.2404, 0.9623], ["Tb", 0.509, 0.4968, 0.9414], ["Tb", 0.4764, 0.4898, 0.8322], ["O", 0.7251, 0.8707, 0.4997], ["O", 0.4208, 0.6799, 0.9501], ["B", 0.8399, 0.8536, 0.6994], ["B", 0.2907, 0.3444, 0.5669], ["B", 0.5094, 0.2902, 0.6523], ["O", 0.1459, 0.6175, 0.8184], ["O", 0.7587, 0.6981, 0.7896], ["O", 0.0567, 0.7327, 0.7377], ["O", 0.8863, 0.836, 0.5481], ["O", 0.5036, 0.1602, 0.8868], ["O", 0.2763, 0.7733, 0.4851], ["O", 0.4942, 0.6212, 0.887], ["B", 0.9092, 0.1344, 0.6484], ["O", 0.6678, 0.218, 0.7996], ["O", 0.9306, 0.9242, 0.6898], ["B", 0.0852, 0.7648, 0.7021], ["Tb", 0.0563, 0.1963, 0.5878], ["O", 0.2143, 0.2696, 0.5488], ["Tb", 0.0475, 0.7975, 0.5103], ["B", 0.2492, 0.0636, 0.8524], ["O", 0.4896, 0.8265, 0.9012], ["O", 0.4494, 0.3219, 0.8044], ["O", 0.7346, 0.8899, 0.6285], ["Tb", 0.2196, 0.7043, 0.6095], ["O", 0.56, 0.6799, 0.8081], ["O", 0.9467, 0.4958, 0.8106], ["O", 0.1254, 0.222, 0.4609], ["O", 0.2122, 0.3059, 0.7832], ["O", 0.0023, 0.2381, 0.5189], ["O", 0.5022, 0.9709, 0.7121], ["B", 0.2819, 0.2833, 0.6624], ["Tb", 0.1221, 0.4185, 0.8286], ["O", 0.9517, 0.0477, 0.6217], ["O", 0.2404, 0.7602, 0.864], ["B", 0.0225, 0.5904, 0.5741], ["O", 0.5641, 0.6356, 0.6484], ["O", 0.7947, 0.3215, 0.7555], ["Tb", 0.2417, 0.1072, 0.5057], ["O", 0.1715, 0.3289, 0.9048], ["Tb", 0.4915, 0.1337, 0.814], ["O", 0.9441, 0.9961, 0.9095], ["O", 0.804, 0.5305, 0.6896], ["O", 0.8572, 0.736, 0.6839], ["O", 0.8709, 0.3651, 0.9757], ["Tb", 0.9326, 0.8426, 0.622], ["B", 0.5041, 0.2668, 0.9054], ["O", 0.3927, 0.5334, 0.7624], ["O", 0.7037, 0.3214, 0.4889], ["O", 0.8431, 0.2152, 0.5716], ["Tb", 0.5601, 0.6732, 0.5293], ["O", 0.0918, 0.9751, 0.4874], ["O", 0.4673, 0.5057, 0.4945], ["O", 0.2786, 0.0527, 0.9517], ["O", 0.4721, 0.8314, 0.5027], ["O", 0.4786, 0.6701, 0.7137], ["O", 0.2395, 0.2172, 0.6308], ["O", 0.7972, 0.1536, 0.6635], ["O", 0.9946, 0.2191, 0.6571], ["Tb", 0.6502, 0.0251, 0.6705], ["O", 0.5535, 0.9726, 0.6091], ["Tb", 0.8568, 0.3688, 0.5276], ["B", 0.6533, 0.6129, 0.6189], ["B", 0.1917, 0.9339, 0.5843], ["O", 0.9905, 0.3922, 0.4725], ["O", 0.0225, 0.6487, 0.6108], ["B", 0.369, 0.8555, 0.4842], ["O", 0.7133, 0.4539, 0.9447], ["O", 0.5305, 0.3714, 0.8879], ["O", 0.1424, 0.0676, 0.8714], ["B", 0.6837, 0.2727, 0.7627], ["Tb", 0.7559, 0.346, 0.689], ["O", 0.6429, 0.1696, 0.5542], ["O", 0.4636, 0.2751, 0.9483], ["Tb", 0.4578, 0.0008, 0.9281], ["O", 0.6522, 0.6453, 0.467], ["Tb", 0.5123, 0.2718, 0.5128], ["O", 0.6032, 0.2896, 0.7307], ["O", 0.9491, 0.5049, 0.5608], ["O", 0.6048, 0.0886, 0.9741], ["O", 0.125, 0.6375, 0.9709], ["Tb", 0.3789, 0.0758, 0.6099], ["O", 0.292, 0.8943, 0.603], ["O", 0.358, 0.6214, 0.6543], ["O", 0.593, 0.3726, 0.6462], ["O", 0.2735, 0.1336, 0.8188], ["O", 0.1838, 0.0499, 0.5726], ["Tb", 0.1364, 0.1166, 0.6979], ["B", 0.8071, 0.6317, 0.6697], ["B", 0.7577, 0.1392, 0.5589], ["O", 0.8045, 0.9256, 0.9606], ["O", 0.2564, 0.4561, 0.5794], ["Tb", 0.1195, 0.8903, 0.8978], ["B", 0.0437, 0.284, 0.4828], ["B", 0.8064, 0.3741, 0.9392], ["O", 0.1035, 0.8549, 0.5776], ["O", 0.4062, 0.1322, 0.7463], ["B", 0.4627, 0.6458, 0.6729], ["O", 0.6798, 0.5147, 0.821], ["O", 0.7793, 0.0184, 0.5468], ["B", 0.6386, 0.8848, 0.6036], ["B", 0.2003, 0.186, 0.7873], ["O", 0.413, 0.326, 0.5697], ["O", 0.5862, 0.1153, 0.4667], ["O", 0.6245, 0.8141, 0.5707], ["O", 0.4167, 0.8892, 0.9852], ["O", 0.7344, 0.8871, 0.716], ["Tb", 0.4441, 0.4927, 0.6079], ["Tb", 0.8187, 0.3618, 0.8258], ["O", 0.9165, 0.8272, 0.4582], ["Tb", 0.9939, 0.1885, 0.897], ["O", 0.0398, 0.7771, 0.8476], ["O", 0.7658, 0.6405, 0.6287], ["O", 0.1158, 0.6328, 0.5474], ["B", 0.4047, 0.6474, 0.7506], ["O", 0.3777, 0.7484, 0.7699], ["O", 0.0595, 0.1896, 0.9626], ["O", 0.2914, 0.4703, 0.8713], ["B", 0.6726, 0.6295, 0.8071], ["O", 0.1304, 0.6157, 0.4602], ["B", 0.4065, 0.0487, 0.7155], ["B", 0.4675, 0.7127, 0.9131], ["B", 0.8023, 0.9036, 0.5307], ["Tb", 0.3884, 0.3359, 0.7437], ["Tb", 0.9559, 0.6745, 0.7944], ["Tb", 0.2752, 0.5594, 0.5162], ["Tb", 0.5751, 0.9874, 0.531], ["B", 0.9084, 0.9237, 0.9408], ["O", 0.5287, 0.94, 0.8044], ["O", 0.3164, 0.0446, 0.6862], ["O", 0.5165, 0.1724, 0.6508], ["O", 0.2946, 0.4484, 0.9471], ["O", 0.3936, 0.3433, 0.6598], ["O", 0.2284, 0.2907, 0.699], ["B", 0.2519, 0.422, 0.906], ["O", 0.3528, 0.2616, 0.4745], ["Tb", 0.4175, 0.8108, 0.8353]]}, "definitions": "The barrier for holes is the channel's valence edge less the insulator's, and that for electrons is the insulator's conduction edge less the channel's. By our own rule, the glass's valence edge passes over one filled level for every 20 anions, which in oxides usually puts it 0.2 to 0.7 eV under the highest, and with nitrogen can put it further. Its conduction edge passes over up to as many empty levels that are spread over fewer than ten atoms.", "run_times": ["r²SCAN and HSE06 on the channel's crystal in our DFT code (8 atoms): 46 s on 16 vCPUs (Intel Xeon).", "melt, quench and vibrations of the glass with PET-MAD, 6 runs (110 atoms): 1,417 to 1,731 s each on 4 vCPUs (Intel Xeon).", "r²SCAN relaxation of the glass in our DFT code, 6 runs (110 atoms): 133 to 554 s each on 16 vCPUs (AMD EPYC, Intel Xeon).", "levels of the glass in our DFT code, once with HSE06 and twice with dielectric-dependent PBE0, 6 runs (110 atoms): 217 to 412 s each on 16 vCPUs (AMD EPYC).", "melt and quench of the insulator on the channel with PET-MAD, 10 runs (240 atoms): 623 to 1,440 s each on 16 vCPUs (AMD EPYC, Intel Xeon).", "r²SCAN relaxation of the stack in our DFT code, 10 runs (240 atoms): 239 to 449 s each on 16 vCPUs (AMD EPYC)."]}